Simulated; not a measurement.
{"formula": "CaMg5Se6", "space_group": "C2/m", "property": "large polarons", "method": {"name": "r²SCAN, by Fröhlich's model and Feynman's solution of it, from the band masses, the Born charges and the vibrations at Γ", "program": "dft", "known_error": "In our tests on six simple semiconductors and halides, the electrons' coupling lay within 20% of the value that follows from measurements in five (listed by Devreese, arXiv:cond-mat/0004497) and was half of it in CuCl (whose measured phonon we took from memory), and holes, edges of d or f bands and compounds of Pb, Bi or Po weren't tested."}, "notes": ["Spin–orbit coupling is left out. Where an edge is made of the levels of Se, other than s levels, it can change that carrier's mass severalfold, and the other values change with the mass.", "Masses are in electron masses, at the polar phonons' energy from each band edge, and α is the Fröhlich coupling. The model leaves out short-range forces, which can trap a carrier whatever its α.", "Here k is in the reciprocal vectors of the cell that is given.", "The remaining notes are on the crystal's structure and ground state.", "The gap in r²SCAN is typically 20 to 30% too narrow, by our tests."], "structure": {"cell": {"a": 6.803, "b": 11.792, "c": 6.801, "beta": 109.43}, "sites": [["Ca", "2a", 0, 0, 0], ["Mg", "2d", 0, 0.5, 0.5], ["Mg", "4g", 0, 0.3321, 0], ["Mg", "4h", 0, 0.166, 0.5], ["Se", "4i", 0.259, 0, 0.7401], ["Se", "8j", 0.2409, 0.327, 0.7446]], "relaxed_in": "r²SCAN", "starting_structure": "a calculated one from the Alexandria database"}, "values": {"electron_frohlich_coupling": 1.4, "electron_polaron_binding_meV": 52, "electron_polaron_mass_m_e": 0.48, "hole_frohlich_coupling": 2.23, "hole_polaron_binding_meV": 84, "hole_polaron_mass_m_e": null, "mean_longitudinal_polar_phonon_meV": 36}, "ground_state": {"method": "r²SCAN", "program": "dft", "energy_above_hull_meV_per_atom": 26, "magnetic_order": "none"}, "notes_on_the_results": {"notes": ["ε∞ is 5.70 and ε₀ is 17.6, and 1/ε∞ − 1/ε₀, as a mean over directions, is 0.119. The longitudinal polar modes that screen most lie between 30 and 39 meV.", "Electrons, at the zone-boundary point k = (0.5, 0.5, −0.5): the conductivity mass is 0.37, and α uses ⟨√m⟩² = 0.37. Summed over the polar modes, α is 1.40, and with a mean phonon of 36 meV the length √(ħ/2mω) is 16.8 Å. The polaron is bound by 51.9 meV, and its mass is 0.48. Another valley at the zone-boundary point k = (0, 1, 0), 0.08 eV further from the gap, is left out.", "Holes, at Γ: the conductivity mass is 0.90, and α uses ⟨√m⟩² = 0.94, over 3 bands. Summed over the polar modes, α is 2.23, and with a mean phonon of 36 meV the length √(ħ/2mω) is 10.6 Å. The polaron is bound by 83.7 meV, and its mass is 1.4. The bands' mixing, which is left out, would make the polaron heavier. By direction and band, the masses run from about 0.19 to 3.0 or more, so one mass stands for them only roughly. The band is no ellipsoid, and by a rough estimate its warping could change the polaron's mass by over a fifth. So the polaron's mass counts as no value.", "Each band within 0.12 eV of an edge is calculated out to 0.4 Å⁻¹ from it, and interpolated smoothly between the calculated directions. The conductivity mass is from the carriers' mean squared speed in those bands, by Boltzmann's weights. Their kT is set to two fifths of the phonons' energy, so that a parabolic band's current would be carried at that energy.", "For the coupling and the range of masses, a band is taken as a parabola in each direction, which understates α and the polaron's mass where it flattens further out. Where it doesn't reach the phonons' energy, the parabola is fitted where it comes nearest to that, and is rough. In the coupling, a split-off band counts by its Boltzmann factor at 300 K, or is left out if it's over 0.04 eV away and flat in some direction. A polaron's mass is the conductivity mass times the factor that Feynman's whole solution gives for the ellipsoid that best fits its band."]}, "run_times": {"this_property": ["r²SCAN DFPT Γ-point phonons, permittivity and Born charges with their ground state (12 atoms, 36 k-points, further k-points of its own for the field's response): 44 s on 16 vCPUs (Intel Xeon).", "r²SCAN single point with band energies, 2 runs (12 atoms, 36 k-points): 10 s (bands at 105 k-points) and 21 s (bands at 189 k-points) on 16 vCPUs (Intel Xeon).", "r²SCAN single point with band energies, 2 runs (12 atoms, 36 k-points, bands at 5 k-points): 7 to 8 s each on 4 vCPUs (Intel Xeon).", "Together these used 21 vCPU-minutes."]}}